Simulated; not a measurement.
{"material": "amorphous SiO₂/largely crystalline HfO₂ with an oxide layer of 75% Dy and 25% Ge", "family": "dipole layers between amorphous silica and largely crystalline hafnia", "design": {"dopant": "Ge", "codopant": "Dy", "share": 75}, "added_cations_1e14_per_cm2": {"Dy": 5.44, "Ge": 1.81}, "method": "Learned potentials made this structure. NEP89 quenched the two films, and PET-MAD relaxed them, and then, with every mass set to 25 u, melted the middle of the stack at 5000 K, held it at 3200 K for 4.5 ps, cooled it to 1400 K in 9 ps and then to 100 K, and relaxed it. r²SCAN in our DFT code at 500 eV (PAW, Γ point, dipole correction) then relaxed it for up to 12 steps, towards 0.12 eV/Å. Atoms tagged 0 stayed where the potentials put them, and those tagged 2 moved as one body. The undoped stacks' and crystalline oxides' values were calculated beforehand in our DFT code, with the same PAW files. A threshold shift is the vacuum step of a blank, which is the same stack with a layer of HfO₂, less this stack's. The learned potential is poor for open 4f shells, so it melted Y in place of Dy, and only the DFT relaxation tells the two apart. There Dy is trivalent, with its 4f electrons held in the core, so their levels are left out of the gap.", "check_against_measurements": "This method missed its check: for six elements, differences between mean shifts were 0.32 V off, where 0.25 was allowed and predicting no change gives 0.44. That supports a large change's direction, and not its size. The other quantities are unchecked. Measured with Dy alone, in other stacks: about −0.25 V from a 1 nm cap, of which an unknown share reached the interface (Van Elshocht et al., Journal of Vacuum Science and Technology B 27, 209, 2009). No measured shift was compared for Ge.", "limits": "There is no silicon channel, gate metal or fixed charge, and the layer was put at the interface by hand. The potentials have no explicit long-range electrostatics. PET-MAD's energies favour large dipoles more than r²SCAN's do, so it probably exaggerates differences between layers. The slab's free faces can set its gap. The melt's height is fixed by an assumed volume for each oxide, which the added thickness mostly repeats.", "note": "This is one small glass. Its step scatters from glass to glass by 0.6 to 1.2 V, depending on the layer, so only the mean of many is a prediction. A state's shares are as our DFT code divides it among the atoms, and another division would give other shares.", "caution": "Some of these results are doubtful; see the notes after them.", "zero_of_the_shifts": "The blank only adds HfO₂ to HfO₂, which should shift nothing, yet its vacuum step lies 0.26 ± 0.05 V from that of the stack with no layer, for an unknown cause. So the zero of these shifts is unsure by about that much, and those from the blank were mostly more negative than the measured ones.", "threshold_shift_of_all_cells_V": {"mean": -0.312, "standard_error": 0.073, "cells": 125, "mean_from_the_stack_with_no_layer": -0.043}, "r2SCAN": {"vacuum_step_hafnia_less_silica_eV": -1.746, "slab_gap_eV": 4.069, "highest_filled_state_shares": {"Si": 0.01, "O": 0.95, "Hf": 0.02, "Dy": 0.02, "Ge": 0.0}, "lowest_empty_state_shares": {"Si": 0.0, "O": 0.4, "Hf": 0.59, "Dy": 0.0, "Ge": 0.0}, "threshold_shift_V": 0.327, "largest_force_left_eV_per_angstrom": 0.088, "dopants": {"Dy": {"effective_coordination_number": 5.68, "oxygen_bond_angstrom": 2.303, "share_of_its_oxygens_on_Si": 0.25, "share_of_its_oxygens_on_Hf": 0.75}, "Ge": {"effective_coordination_number": 3.9, "oxygen_bond_angstrom": 1.76, "share_of_its_oxygens_on_Si": 0.38, "share_of_its_oxygens_on_Hf": 0.5}}, "Si_O_Si_bridges": 44, "oxygens_on_one_Si": 8, "O_O_bonds": 0}, "structure_from_the_learned_potentials": {"cell_angstrom": [10.5, 10.5, 29.0], "elements": "Si O O Si Si Si Si O O Si Si O Si O O O O O O Si O O Si O O O O Si O Si O Si O O O O O O Si O O O Si O Si O Si Si O Si O Si Si O O Si O O O O O O O Si O Si O O O O O O O O O Hf Hf Hf O O O Hf O Hf O Hf O Hf Hf Hf O O O Hf O O Hf Hf O O Hf Hf O O O Hf O O Hf O O Hf O O O O O Hf Hf O O Hf O O Hf O O Hf Hf O O O O O O O O O O O Hf O O O O O Dy Dy Dy Dy O Dy O O O O Dy O Ge O O O Ge O O", "tags": "000110000011010101110110011001011111011101001111100011011110010010101010121212222212222122112112112121211122111211212122112212222111211211211122111111111111111111111", "positions_angstrom": [[0.76, 0.581, 5.862], [4.452, 4.374, 8.028], [8.65, 3.185, 6.751], [3.527, 3.602, 12.225], [9.985, 4.91, 10.414], [4.683, 7.5, 6.561], [5.706, 1.906, 5.954], [0.191, 9.733, 6.568], [2.17, 0.05, 5.209], [8.631, 1.666, 6.162], [6.218, 7.061, 10.545], [4.666, 6.835, 10.195], [9.533, 9.768, 7.711], [10.26, 4.592, 13.822], [4.379, 6.017, 5.948], [0.546, 3.941, 11.203], [1.183, 1.844, 6.787], [1.661, 0.448, 10.793], [8.725, 4.845, 11.436], [9.743, 1.023, 13.125], [5.341, 3.475, 5.689], [5.756, 10.243, 9.338], [5.668, 4.96, 14.226], [3.704, 10.429, 7.464], [3.813, 7.754, 7.917], [4.147, 10.077, 11.382], [0.066, 6.414, 10.3], [9.352, 4.511, 7.354], [2.787, 3.875, 6.051], [0.651, 3.714, 12.809], [4.206, 8.718, 5.571], [7.93, 5.616, 12.601], [10.223, 10.048, 9.15], [7.196, 4.636, 13.743], [8.274, 1.626, 13.651], [6.616, 0.474, 11.842], [7.197, 1.58, 5.411], [6.385, 8.538, 11.158], [3.225, 4.325, 9.131], [6.616, 6.122, 11.78], [8.646, 0.603, 7.404], [2.235, 4.005, 13.174], [1.56, 3.396, 6.998], [2.054, 3.38, 8.543], [3.336, 7.155, 9.336], [0.344, 2.2, 13.246], [1.016, 7.455, 11.144], [3.202, 0.848, 10.992], [2.263, 7.992, 10.193], [7.62, 7.162, 7.71], [9.89, 1.242, 5.168], [4.726, 0.668, 8.494], [5.724, 9.975, 10.951], [3.427, 1.991, 12.124], [8.622, 8.436, 7.707], [0.188, 10.245, 10.68], [7.152, 6.832, 9.235], [3.817, 1.438, 9.595], [5.193, 4.444, 15.698], [9.582, 4.357, 8.95], [0.354, 4.46, 6.719], [0.168, 8.805, 11.389], [4.675, 0.869, 5.234], [4.265, 4.461, 6.403], [9.652, 0.644, 11.545], [3.661, 10.243, 5.839], [2.552, 5.783, 9.05], [8.454, 5.859, 7.126], [1.429, 6.839, 12.552], [5.608, 1.663, 7.571], [10.184, 10.327, 14.09], [6.298, 7.531, 6.823], [7.561, 9.676, 14.52], [6.491, 1.564, 23.829], [5.097, 6.929, 17.213], [5.053, 1.562, 22.304], [6.023, 1.879, 18.508], [10.308, 5.058, 22.299], [6.165, 10.311, 22.017], [8.936, 5.057, 23.768], [3.639, 6.818, 21.824], [10.303, 1.562, 22.301], [6.126, 1.481, 16.613], [5.051, 8.564, 22.309], [3.637, 10.316, 21.821], [7.638, 10.311, 23.402], [8.898, 3.302, 21.816], [3.328, 6.75, 19.781], [7.641, 6.81, 23.402], [7.642, 3.307, 23.4], [10.002, 3.427, 18.062], [2.226, 6.622, 18.057], [3.68, 8.568, 23.781], [0.766, 5.115, 18.365], [7.227, 3.651, 18.682], [8.891, 6.812, 21.817], [3.418, 10.293, 19.568], [9.043, 10.296, 19.69], [1.239, 8.563, 23.829], [9.732, 5.041, 20.117], [2.388, 6.812, 23.406], [6.194, 5.044, 17.612], [6.174, 3.311, 22.008], [10.133, 1.53, 20.167], [4.697, 4.263, 13.129], [3.374, 3.415, 19.671], [0.925, 3.31, 22.008], [6.497, 5.058, 23.829], [8.908, 3.117, 19.679], [7.727, 1.292, 19.387], [5.046, 10.315, 18.193], [2.39, 3.31, 23.403], [4.226, 8.989, 15.577], [9.985, 6.736, 18.195], [0.918, 6.812, 22.016], [4.832, 8.364, 20.019], [0.916, 10.313, 22.015], [8.764, 6.952, 19.722], [2.386, 10.313, 23.405], [8.932, 8.562, 23.772], [7.627, 8.815, 19.723], [4.5, 0.482, 15.995], [3.681, 1.563, 23.778], [3.646, 3.309, 21.82], [6.171, 8.479, 18.39], [6.166, 6.813, 22.018], [1.245, 5.06, 23.829], [10.302, 8.563, 22.301], [5.057, 5.06, 22.305], [9.96, 8.208, 15.726], [4.678, 5.17, 20.098], [10.114, 8.539, 20.156], [8.888, 10.313, 21.815], [2.068, 5.034, 20.039], [4.842, 1.64, 20.158], [6.492, 8.561, 23.832], [2.396, 1.567, 19.575], [7.496, 8.932, 16.962], [1.239, 1.566, 23.83], [4.743, 3.489, 18.093], [9.198, 10.139, 15.832], [2.322, 8.584, 19.895], [3.685, 5.061, 23.774], [8.931, 1.557, 23.774], [2.163, 3.6, 17.939], [2.881, 6.331, 15.272], [7.783, 7.408, 15.349], [0.612, 6.611, 14.489], [9.345, 3.691, 15.766], [1.179, 1.514, 17.638], [2.368, 10.148, 17.778], [0.962, 8.462, 18.152], [2.987, 1.794, 16.029], [5.295, 0.865, 14.213], [8.718, 6.726, 13.476], [9.992, 10.183, 17.899], [2.946, 4.02, 15.952], [9.85, 1.579, 16.128], [6.864, 0.51, 13.587], [7.737, 5.303, 16.37], [5.601, 6.635, 14.48], [3.629, 4.101, 10.688], [4.279, 7.278, 15.608], [0.696, 4.916, 16.206], [7.016, 6.516, 18.815]]}, "structure_after_r2SCAN": {"cell_angstrom": [10.5, 10.5, 29.0], "elements": "Si O O Si Si Si Si O O Si Si O Si O O O O O O Si O O Si O O O O Si O Si O Si O O O O O O Si O O O Si O Si O Si Si O Si O Si Si O O Si O O O O O O O Si O Si O O O O O O O O O Hf Hf Hf O O O Hf O Hf O Hf O Hf Hf Hf O O O Hf O O Hf Hf O O Hf Hf O O O Hf O O Hf O O Hf O O O O O Hf Hf O O Hf O O Hf O O Hf Hf O O O O O O O O O O O Hf O O O O O Dy Dy Dy Dy O Dy O O O O Dy O Ge O O O Ge O O", "tags": "000110000011010101110110011001011111011101001111100011011110010010101010121212222212222122112112112121211122111211212122112212222111211211211122111111111111111111111", "positions_angstrom": [[0.76, 0.581, 5.862], [4.452, 4.374, 8.028], [8.65, 3.185, 6.751], [3.546, 3.567, 12.174], [10.016, 4.92, 10.38], [4.683, 7.5, 6.561], [5.706, 1.906, 5.954], [0.191, 9.733, 6.568], [2.17, 0.05, 5.209], [8.631, 1.666, 6.162], [6.205, 7.046, 10.528], [4.646, 6.833, 10.201], [9.533, 9.768, 7.711], [10.25, 4.611, 13.66], [4.379, 6.017, 5.948], [0.625, 3.974, 11.127], [1.183, 1.844, 6.787], [1.691, 0.403, 10.784], [8.752, 4.789, 11.378], [9.753, 1.046, 13.004], [5.341, 3.475, 5.689], [5.732, 10.165, 9.27], [5.708, 4.937, 14.103], [3.704, 10.429, 7.464], [3.813, 7.754, 7.917], [4.179, 10.048, 11.367], [0.036, 6.441, 10.252], [9.352, 4.511, 7.354], [2.787, 3.875, 6.051], [0.69, 3.717, 12.724], [4.206, 8.718, 5.571], [7.962, 5.582, 12.518], [10.269, 10.032, 9.115], [7.248, 4.594, 13.666], [8.278, 1.634, 13.526], [6.674, 0.495, 11.664], [7.197, 1.58, 5.411], [6.389, 8.511, 11.166], [3.222, 4.328, 9.116], [6.629, 6.066, 11.72], [8.646, 0.603, 7.404], [2.268, 3.986, 13.147], [1.56, 3.396, 6.998], [2.054, 3.38, 8.543], [3.326, 7.157, 9.326], [0.358, 2.213, 13.169], [1.004, 7.472, 11.086], [3.223, 0.81, 10.987], [2.239, 8.019, 10.135], [7.62, 7.162, 7.71], [9.89, 1.242, 5.168], [4.726, 0.668, 8.494], [5.741, 9.943, 10.884], [3.412, 1.964, 12.109], [8.622, 8.436, 7.707], [0.21, 10.24, 10.641], [7.139, 6.83, 9.224], [3.842, 1.429, 9.607], [5.187, 4.439, 15.556], [9.582, 4.357, 8.95], [0.354, 4.46, 6.719], [0.144, 8.81, 11.366], [4.675, 0.869, 5.234], [4.265, 4.461, 6.403], [9.669, 0.7, 11.424], [3.661, 10.243, 5.839], [2.543, 5.783, 9.05], [8.454, 5.859, 7.126], [1.457, 6.813, 12.455], [5.608, 1.663, 7.571], [10.199, 10.314, 13.915], [6.298, 7.531, 6.823], [7.555, 9.642, 14.314], [6.429, 1.512, 23.532], [5.037, 6.925, 17.02], [4.991, 1.511, 22.006], [5.962, 1.835, 18.232], [10.247, 5.006, 22.002], [6.104, 10.26, 21.719], [8.874, 5.005, 23.47], [3.578, 6.766, 21.526], [10.241, 1.51, 22.003], [6.08, 1.446, 16.342], [4.989, 8.512, 22.011], [3.576, 10.264, 21.523], [7.577, 10.259, 23.104], [8.836, 3.251, 21.518], [3.281, 6.702, 19.478], [7.579, 6.758, 23.104], [7.58, 3.256, 23.102], [9.91, 3.406, 17.779], [2.165, 6.559, 17.773], [3.618, 8.516, 23.484], [0.706, 5.062, 18.109], [7.123, 3.61, 18.497], [8.83, 6.761, 21.519], [3.362, 10.233, 19.278], [8.997, 10.258, 19.402], [1.177, 8.511, 23.531], [9.698, 4.994, 19.84], [2.327, 6.761, 23.108], [6.123, 5.019, 17.451], [6.112, 3.259, 21.71], [10.071, 1.49, 19.882], [4.756, 4.198, 13.028], [3.302, 3.347, 19.393], [0.863, 3.258, 21.711], [6.435, 5.007, 23.531], [8.843, 3.069, 19.393], [7.697, 1.238, 19.03], [4.993, 10.277, 17.903], [2.328, 3.258, 23.105], [4.208, 8.954, 15.32], [9.917, 6.676, 17.903], [0.856, 6.76, 21.718], [4.779, 8.356, 19.761], [0.854, 10.262, 21.717], [8.721, 6.917, 19.439], [2.324, 10.262, 23.108], [8.87, 8.51, 23.474], [7.583, 8.785, 19.487], [4.449, 0.439, 15.73], [3.62, 1.511, 23.48], [3.585, 3.257, 21.522], [6.13, 8.472, 18.163], [6.104, 6.761, 21.72], [1.183, 5.008, 23.531], [10.241, 8.511, 22.004], [4.996, 5.008, 22.007], [9.976, 8.195, 15.566], [4.653, 5.128, 19.777], [10.077, 8.492, 19.849], [8.826, 10.261, 21.517], [2.032, 4.998, 19.772], [4.781, 1.57, 19.872], [6.43, 8.51, 23.534], [2.332, 1.502, 19.311], [7.485, 8.928, 16.759], [1.177, 1.514, 23.532], [4.645, 3.42, 17.817], [9.17, 10.118, 15.62], [2.273, 8.518, 19.598], [3.623, 5.009, 23.476], [8.87, 1.505, 23.476], [2.075, 3.525, 17.7], [2.886, 6.282, 15.064], [7.801, 7.35, 15.236], [0.63, 6.589, 14.383], [9.288, 3.663, 15.528], [1.139, 1.459, 17.35], [2.326, 10.094, 17.496], [0.9, 8.412, 17.859], [2.94, 1.749, 15.782], [5.286, 0.811, 13.976], [8.737, 6.718, 13.362], [9.984, 10.159, 17.644], [2.946, 3.973, 15.752], [9.792, 1.557, 15.912], [6.881, 0.497, 13.407], [7.699, 5.268, 16.238], [5.629, 6.607, 14.323], [3.644, 4.081, 10.655], [4.267, 7.247, 15.39], [0.682, 4.859, 15.982], [6.954, 6.512, 18.595]]}, "notes_on_the_results": {"known_limit": "Where our DFT code holds a lanthanide's 4f shell in the core, it uses pslibrary's PAW files with an added f projector. That projector was set by agreement with VASP, so a repeat in VASP isn't wholly independent. "}, "run_times": ["melt and quench of 2 cells with the learned potential PET-MAD, 64 runs (165 atoms): 2,456 to 5,057 s each on 4 vCPUs (AMD EPYC, Intel Xeon).", "r²SCAN relaxation in our DFT code, 128 runs (165 atoms): 150 to 1,393 s each on 16 vCPUs (AMD EPYC, Intel Xeon).", "HSE06 single point in our DFT code, 3 runs (165 atoms): 461 to 1,679 s each on 16 vCPUs (AMD EPYC, Intel Xeon)."]}